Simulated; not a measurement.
{"formula": "C18H15NO5", "space_group": "Cc", "property": "band gap", "method": {"name": "HSE06, without phonons or spin–orbit coupling, but for the values that name the coupling", "program": "dft", "known_error": "In our tests on crystals of molecules or rare-gas atoms, HSE06's gap was 2 to 4.6 eV narrower than our G₀W₀'s and 3.8 narrower than one measured band gap, though 0.3 above one edge of absorption."}, "notes": ["Coordinates of k are in the reciprocal axes of the conventional cell."], "values": {"band_gap_eV": 4.12, "gap_type": "direct", "valence_top_at": "zone-boundary point k = (0.5, 0.5, 0)", "conduction_bottom_at": "zone-boundary point k = (0.5, 0.5, 0)", "least_direct_gap_eV": 4.12, "band_gap_with_spin_orbit_eV": 4.12}, "structure": {"cell": {"a": 12.568, "b": 12.665, "c": 9.694, "beta": 102.78}, "sites": [["C", "4a", 0, -0.0103, 0], ["C", "4a", 0.0249, 0.4805, 0.5346], ["C", "4a", 0.0353, 0.0766, 0.0861], ["C", "4a", 0.1137, 0.2944, 0.7187], ["C", "4a", 0.1163, 0.2907, 0.4593], ["C", "4a", 0.1442, 0.4618, 0.5872], ["C", "4a", 0.1657, 0.3422, 0.6027], ["C", "4a", 0.3031, -0.0099, 0.9221], ["C", "4a", 0.3134, 0.4742, 0.5125], ["C", "4a", 0.335, 0.2545, 0.1957], ["C", "4a", 0.3497, 0.3853, 0.5951], ["C", "4a", 0.361, 0.0831, 0.5169], ["C", "4a", 0.3551, 0.0782, 0.8823], ["C", "4a", 0.3898, 0.4643, 0.9637], ["C", "4a", 0.4506, 0.288, 0.2573], ["C", "4a", 0.4597, 0.3607, 0.6331], ["C", "4a", 0.4715, 0.0677, 0.5736], ["C", "4a", 0.4656, 0.0904, 0.9383], ["H", "4a", 0.0578, 0.0593, 0.4615], ["H", "4a", 0.1212, 0.0966, 0.1161], ["H", "4a", 0.1744, 0.4991, 0.691], ["H", "4a", 0.1837, 0.4283, 0.9463], ["H", "4a", 0.217, 0.0222, 0.3778], ["H", "4a", 0.282, 0.2869, 0.2603], ["H", "4a", 0.3199, 0.1521, 0.5451], ["H", "4a", 0.3122, 0.1369, 0.8095], ["H", "4a", 0.3075, 0.2824, 0.0872], ["H", "4a", 0.3274, 0.1686, 0.1967], ["H", "4a", 0.3615, 0.3956, 0.8991], ["H", "4a", 0.4609, 0.3735, 0.2589], ["H", "4a", 0.4824, 0.2567, 0.3629], ["H", "4a", 0.4852, 0.2937, 0.7014], ["H", "4a", 0.5175, 0.1236, 0.6483], ["O", "4a", 0.0165, 0.3242, 0.3905], ["O", "4a", 0.0181, 0.2524, 0.6634], ["O", "4a", 0.1578, 0.298, 0.8429], ["O", "4a", 0.1605, 0.2223, 0.4071], ["O", "4a", 0.2781, 0.3201, 0.6451], ["N", "4a", 0.2022, 0.4969, 0.481]], "relaxed_in": "r²SCAN+rVV10", "starting_structure": "a measured one from the Crystallography Open Database"}, "ground_state": {"method": "r²SCAN+rVV10", "program": "dft", "energy_above_hull_meV_per_atom": 234, "band_gap_eV": 3.22, "magnetic_order": "none"}, "notes_on_the_results": {"notes": ["The valence bands are as high at Γ, to within 0.01 eV.", "Spin–orbit coupling doesn't change the gap in r²SCAN on this structure, and so is taken not to change HSE06's.", "The remaining notes are on the crystal's structure and ground state.", "Its volume ends 7% smaller than in the measured structure from which it began. The calculation leaves out thermal and zero-point expansion."]}, "run_times": {"this_property": ["HSE06 single point with band energies (78 atoms, 8 k-points, bands at 6 k-points): 1.7 min on 32 vCPUs (Intel Xeon).", "r²SCAN single point, 2 runs (78 atoms): 26 s (18 k-points) and 57 s (54 k-points) on 16 vCPUs (Intel Xeon).", "r²SCAN single point with band energies, 2 runs (78 atoms, 18 k-points): 80 s (bands at 43 k-points) and 85 s (bands at 58 k-points) on 16 vCPUs (Intel Xeon).", "r²SCAN+SOC single point with band energies (78 atoms, 18 k-points, with a search for the band edges over many further k-points): 3.7 min on 16 vCPUs (Intel Xeon).", "Together these used 3.0 vCPU-hours.", "Of these, the runs added for a study of the band edges with spin–orbit coupling (methods run: r²SCAN, r²SCAN+SOC) used 2.1 vCPU-hours.", "A calculation may also rest on runs that weren't added for it."]}}